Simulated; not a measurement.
{"step": "Al(C2H5)Cl* → Al(C2H5)* + Cl*", "face": "Al₃Ta(110)", "about": "Part of a network of reactions for the thermal atomic layer deposition of Al3Ta on itself. The slab was cut from the crystal at rev-vdW-DF2's lattice (a = 3.846, c = 8.550 Å), and is 8.1 Å thick, with its lowest 57% of atoms held and Al outermost. In rev-vdW-DF2 it had the lowest surface energy of 23 endings of 9 low-index faces that aren't polar, each in its smallest cell, at chemical potentials midway between those of the film's equilibria with its two neighbouring solids. In rev-vdW-DF2's tests of this slab with Cl, CO and an adatom, a finer k-mesh than the energies' moved an energy of adsorption by up to 0.01 eV (0.7%), a wider cell (where the site was the same) by 0.01 eV (0.6%), and more held layers by 0.04 eV (2.3%), where the percentages are of those energies' mean size.", "method": "Plane-wave PAW DFT in our DFT code. rev-vdW-DF2 made the structures and vibrations, from starts that learned potentials proposed, and r²SCAN+rVV10, optB88-vdW and RPBE are single points on those structures. optB88-vdW is close kin to rev-vdW-DF2, so their agreement shows little, and RPBE has no dispersion, so it binds large fragments too weakly. A star marks what is adsorbed. Each fragment is alone in its cell on a clean face, where a film that grows is crowded and rough. Energies are electronic, with no zero-point energy unless they say so. The slab is Al66Ta18, with its lowest 48 atoms held, in a cell of 1.40 nm² by 25 Å, with a dipole correction. Its k-mesh is 2×2 shifted for structures and 3×3 for energies, which are extrapolated from a Gaussian smearing of 0.2 eV. Each energy had a search for lower electronic states. rev-vdW-DF2's also tested for a magnet, and the other methods have spin only where it found one. Wavenumbers are with the slab held still, so by the reduced mass the stretch of a bond to one of its atoms is too low, by up to about half where that atom is much the lighter. Reactants and products are each at their lowest found, and apart, from runs that aren't among those timed here. Atoms count as bonded within 1.22 times the sum of their covalent radii plus 0.1 Å, and hollows of different stacking aren't told apart.", "search": "The learned potential PET-MAD began 18 scans and 40 guesses with the bonds half made, and refined the lowest, which it also tried at 24 other places. Another learned potential climbed from 32 copies of the lowest tops. DFT tried 3 of the lowest paths, and a lower one may exist. Moves between sites and conformers are taken to be faster than the step. One calculator jumped between all these structures, which is the likely cause of any warning on its trajectory's energy.", "known_errors": ["Against 15 barriers of small molecules on Ru, Rh, Ir and NiAl, derived from measurements (three are those of functionals that match molecular beams, one of them RPBE), the mean absolute error was 0.41 eV (46% of the mean size) in rev-vdW-DF2, 0.50 (55%) in r²SCAN+rVV10, 0.35 (39%) in optB88-vdW and 0.16 (18%) in RPBE. On average rev-vdW-DF2 put the 7 from the gas 0.56 eV (77%) too low, the 5 splittings on the surface 0.29 eV (31%) too low and the 3 recombinations 0.28 eV (22%) too high. In rev-vdW-DF2, 29 differences between them of over 0.2 eV (0.87 on average) were 58% off, and 86% had the right sign. So rev-vdW-DF2 missed our pass mark (0.2 eV and 25%, with differences under 50% off and 85% right in sign). RPBE met it. Trends between faces are barely tested. No measured case had a halogen, a precursor or a large ligand, or was on Mo or a silicide.", "In all 26 whole reactions that were checked against tabulated enthalpies (of metal halides, carbonyls and RuO₄), all four methods put the way from the gaseous precursor to the film too far uphill, by a mean 1.6 to 1.9 eV a molecule (47% to 57% of the mean size). Their spread doesn't show this error, and how it's shared among the steps is unknown.", "A random 162 steps were searched again on PET-MAD alone, about three times as hard and from another seed. In rev-vdW-DF2 its top was over 0.1 eV lower (about 14% of a typical barrier) in 24, and that much higher in 11. Only 10 of the lower ones were converged saddles that lead to the products, and those were at most 0.5 eV lower.", "As a test of the program alone, VASP made r²SCAN+rVV10 single points on the same structures for 1099 steps of smaller fragments without spin. Its barriers differed from our DFT code's by a mean 0.004 eV (0.6% of their mean size), and by at most 0.03."], "outcome": "In DFT a rough band between a minimum of the reactants and one of the products showed no saddle above both, so the top is the highest minimum on it.", "top_above_the_reactants_eV": {"rev-vdW-DF2": 0.37, "r²SCAN+rVV10": 0.42, "optB88-vdW": 0.38, "RPBE": 0.31, "range": "0.11 eV, 30% of their mean size (0.05 eV without RPBE)"}, "reaction_energy_eV": {"rev-vdW-DF2": 0.46, "r²SCAN+rVV10": 0.53, "optB88-vdW": 0.47, "RPBE": 0.37, "range": "0.16 eV, 35% of their mean size (0.07 eV without RPBE)", "signs": "agree"}, "rates": {"about": "By transition-state theory, at kT/h over the highest in free energy of the top and the two sides, with no tunnelling, diffusion or count of equivalent paths. Where two fragments meet, a constant is per site, and is to be multiplied by both coverages. The adsorbate's atoms vibrate harmonically on a rigid slab, with imaginary modes and those under 50 cm⁻¹ raised to that, which understates the entropy of what is loosely bound.", "°C": [200, 300, 400], "forward": {"rev-vdW-DF2_zero_point_change_to_the_top_eV": -0.01, "rev-vdW-DF2_prefactor_over_the_top_at_300_°C_per_s": "4.1e+13", "log10_rate_constant_per_s": {"rev-vdW-DF2": [8.3, 9.3, 9.9], "r²SCAN+rVV10": [7.7, 8.7, 9.5], "optB88-vdW": [8.3, 9.2, 9.9], "RPBE": [9.3, 10.1, 10.7], "range": [1.6, 1.4, 1.2], "range_without_RPBE": [0.6, 0.6, 0.4]}}, "backward": "In every method its free energy only falls, so it's at the theory's ceiling of kT/h, about 1e13 per s."}, "in_rev-vdW-DF2": {"apart": {"Al(C2H5)Cl*": "Al to 4 Al and 1 Ta; Cl to 1 Al", "Al(C2H5)*": "Al to 3 Al and 1 Ta", "Cl*": "Cl to 2 Al"}, "along_the_path": {"before": {"eV_against_the_top_on_the_structures_mesh": -0.35, "parting_Al1–Cl9_Å": 2.35, "bonded": "Al to 4 Al and 1 Ta; Cl to 1 Al"}, "top": {"eV_against_the_top_on_the_structures_mesh": 0.0, "parting_Al1–Cl9_Å": 3.34, "bonded": "Al to 4 Al and 1 Ta; Cl to 2 Al"}, "after": {"eV_against_the_top_on_the_structures_mesh": 0.0, "parting_Al1–Cl9_Å": 3.34, "bonded": "Al to 4 Al and 1 Ta; Cl to 2 Al"}}, "at_the_top": {"bonds_to_the_slab_Å": {"Al1–Ta(s)": [2.6], "Al1–Al(s)": [2.86, 2.88, 2.96, 2.98], "Cl9–Al(s)": [2.38, 2.57]}, "own_bonds_Å": {"Al1–C2": 1.97, "C2–H3": 1.1, "C2–H4": 1.1, "C2–C5": 1.54, "C5–H6": 1.1, "C5–H7": 1.1, "C5–H8": 1.1}, "bader_charge_e": -0.59, "bader_charges_e": {"Al1": 0.96, "C2": -0.68, "H3": -0.01, "H4": 0.01, "C5": 0.03, "H6": -0.02, "H7": -0.01, "H8": -0.01, "Cl9": -0.86}, "work_function_eV": {"clean": 4.01, "with_it": 4.08}, "d_band_centre_of_the_bonded_atoms_when_clean_eV": 0.47, "largest_move_of_a_slab_atom_Å": 0.1, "wavenumbers_cm-1": "27 46 52 66 80 106 118 182 210 228 276 590 604 902 932 975 1163 1209 1363 1388 1443 1455 2921 2921 2963 2980 2990", "structure_Å": "Al1 0.00 0.00 1.33; C2 -0.17 0.13 3.29; H3 -1.24 0.33 3.52; H4 0.06 -0.86 3.73; C5 0.73 1.22 3.91; H6 0.49 2.22 3.51; H7 1.79 1.02 3.71; H8 0.60 1.27 5.00; Cl9 2.69 -1.82 2.10; Ta(s) 0.15 -0.03 -1.26; Al(s) 1.52 -2.24 0.07; Al(s) -1.25 2.20 0.00; Al(s) -1.25 -2.24 0.02; Al(s) 1.53 2.17 0.01; Al(s) 4.23 -2.17 0.07"}}, "notes": ["Another path has a saddle in rev-vdW-DF2, at +0.15 eV from this top.", "In rev-vdW-DF2, r²SCAN+rVV10, optB88-vdW, RPBE the top lies below the reactants or the products, so the barrier is only the rise to the higher of those."], "run_times": ["a search for a fragment's poses with the learned potential PET-MAD (93 atoms): 607 s on 16 vCPUs (AMD EPYC).", "a search for a step's saddles with the learned potential PET-MAD (93 atoms): 883 s on 16 vCPUs (Intel Xeon).", "rev-vdW-DF2 search for a saddle and its ends in our DFT code, with the learned potential PET-MAD choosing the steps, 2 runs (93 atoms): 128 to 1,274 s each on 16 vCPUs (AMD EPYC).", "rev-vdW-DF2 relaxation of a slab in our DFT code (84 atoms): 35 s on 16 vCPUs (AMD EPYC).", "rev-vdW-DF2 single point on a slab in our DFT code, with a search for lower electronic states, 3 runs (84 to 93 atoms): 18 to 602 s each on 16 vCPUs (AMD EPYC, Intel Xeon).", "r²SCAN+rVV10 single point on a slab in our DFT code, with a search for lower electronic states, 2 runs (84 to 93 atoms): 126 to 208 s each on 16 vCPUs (AMD EPYC).", "optB88-vdW single point on a slab in our DFT code, with a search for lower electronic states, 2 runs (84 to 93 atoms): 29 to 79 s each on 16 vCPUs (AMD EPYC).", "RPBE single point on a slab in our DFT code, with a search for lower electronic states, 2 runs (84 to 93 atoms): 28 to 46 s each on 16 vCPUs (AMD EPYC).", "searches for saddles and their ends with a learned potential, and not DFT (93 atoms): 32 s on one shared H100.", "rev-vdW-DF2 force constants of an adsorbate by finite differences in our DFT code, 2 runs (93 atoms): 546 to 1,272 s each on 16 vCPUs (AMD EPYC, Intel Xeon)."]}